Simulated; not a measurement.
{"property": "migration barrier of a dopant or an impurity", "host": "Co", "host_structure": "hcp", "guest": "B", "defect": "interstitial B", "definition": "The highest point of the lowest path that was found on which the guest can travel without end in at least one direction, counted from the defect's lowest form (a form is a relaxed local minimum). As for diffusion in equilibrium, the path needn't pass through that form, though a guest that starts there has to get out of it first. The guest may take a host atom's site while that atom stays beside it (within 3.3 Å for the lowest form, unless the path has a lower one, and about 4.7 Å on the way). It leaves out the energy to form the defect, and any trapping at others.", "method": "Plane-wave PAW DFT in our DFT code, on the host's r²SCAN lattice, with the supercell fixed and all atoms free. Forms were relaxed from many starts and joined by climbing-image elastic bands, in r²SCAN at 420 eV, in 96 sites with 2×2×2 k-points. In all it took 9 relaxations and 9 bands in r²SCAN. r²SCAN's barrier is from single points on the deciding structures, at 520 eV with 5×5×4 k-points. The moments were free, from one start in which none was reversed. There is no zero-point, thermal, spin–orbit or added dispersion term.", "known_errors": "r²SCAN missed 13 measured barriers of H, C, N and O in elemental metals by 0.18 eV on average (at worst 0.60 too high). No compound was checked. The search can miss a lower form or path. A second one, with other random starts and twice the effort, moved 3 of 97 barriers by over 0.1 eV. VASP, on the same structures, came within 0.02 eV of 18 r²SCAN barriers of closed-shell defects in hosts with a gap, on average, and 0.11 at worst.", "doubts": ["In r²SCAN this host's supercell distorts by itself, as its close-packed layers shift by about 0.02 Å into pairs, which gains about 0.3 eV. That is probably the functional's error. The resting form and the saddle needn't keep the same amount of it, so the barrier and any activation energy may be off by a part of that gain."], "migration_barrier_eV": {"r2SCAN": 0.89}, "r2SCAN_barrier_is_for_travel": "within the (0 0 1) plane", "directions": {"about": "These are r²SCAN's as relaxed, and those by extent count from form A. Directions and planes are in the conventional cell, and stand for their equivalents, which together may span more dimensions than one path does. All but the lowest had a lighter search, and so are upper bounds.", "r2SCAN_barriers_by_extent_of_travel_eV": {"within the (0 0 1) plane": 0.81, "in all three dimensions": 1.36}}, "path": {"about": "Structures and energies here are r²SCAN's as relaxed, before the final single points, and energies count from form A. A letter stands for all of a form's copies by symmetry, and a hop may be taken either way. Up to five of the lowest forms are listed, with those on the path. Other atoms than those named may lie well off their sites.", "forms": {"A": {"r2SCAN_energy_eV": 0.0, "is": "B between the sites. Nearest to the guest are 6 Co at 1.88 to 1.89 Å."}}, "hops": [{"hop": 1, "between": ["A", "A"], "largest_moves": "B by 2.5 Å", "r2SCAN_energies_along_it_eV": [0.0, 0.25, 0.56, 0.81, 0.65, 0.41, 0.22, 0.0], "is_the_highest": true}], "a_sequence_of_hops_that_repeats": [1], "at_the_highest_saddle": "Nearest to the guest are 2 Co at 1.78 Å and 4 Co at 2.06 to 2.07 Å."}, "r2SCAN_as_relaxed_by_sites_in_the_supercell_eV": {"96": 0.81}, "structures": {"about": "The cells are the host's r²SCAN ones. The atoms are those within 4.5 Å of the guest, in Å from it, as r²SCAN relaxed them. The saddle needn't lie beside the lowest form.", "space_group": "P6_3/mmc (194)", "conventional_cell_ang": [[2.472, 0.0, 0.0], [-1.236, 2.141, 0.0], [0.0, 0.0, 4.018]], "supercell_ang": [[9.887, 0.0, 0.0], [-4.944, 8.563, 0.0], [0.0, 0.0, 12.053]], "lowest_form": ["B 0.00 0.00 0.00", "Co 1.32 -0.76 -1.11", "Co -1.32 0.76 1.11", "Co 0.01 -1.53 1.11", "Co 1.33 0.76 1.11", "Co -1.33 -0.75 -1.11", "Co -0.01 1.53 -1.11", "Co -2.48 -1.44 1.02", "Co 2.48 1.44 -1.02", "Co 0.00 2.87 1.02", "Co 0.00 -2.87 -1.02", "Co 2.50 -1.44 1.02", "Co -2.50 1.44 -1.02", "Co 1.24 -0.72 3.02", "Co -1.24 0.72 -3.02", "Co -1.25 -0.72 3.02", "Co -0.01 1.44 3.02", "Co 0.01 -1.44 -3.02", "Co 1.25 0.72 -3.02", "Co 2.48 -2.86 -1.03", "Co -3.72 0.71 1.03", "Co 3.72 -0.71 -1.03", "Co -2.48 2.86 1.03", "Co -1.24 -3.58 1.03", "Co 1.24 3.58 -1.03", "Co -2.48 -2.86 -1.03", "Co 2.49 2.86 1.03", "Co 3.73 0.71 1.03", "Co 1.25 -3.59 1.03", "Co -3.73 -0.71 -1.03", "Co -1.25 3.59 -1.03", "Co -0.01 -2.88 3.03", "Co 2.49 1.45 3.03", "Co -2.49 -1.45 -3.03", "Co 0.01 2.88 -3.03", "Co -2.50 1.45 3.03", "Co 2.50 -1.45 -3.03"], "highest_saddle": ["B 0.00 0.00 0.00", "Co 0.98 -0.57 1.38", "Co -0.98 0.56 -1.38", "Co -1.78 -0.35 0.98", "Co -0.59 1.72 0.98", "Co 0.59 -1.72 -0.98", "Co 1.78 0.35 -0.98", "Co -0.57 -2.50 1.00", "Co -1.88 -1.75 -1.01", "Co 1.88 1.75 1.00", "Co 0.57 2.50 -1.01", "Co -0.59 0.34 3.07", "Co 0.59 -0.34 -3.08", "Co 3.23 -0.38 0.99", "Co 1.94 -2.61 0.99", "Co -1.94 2.61 -0.99", "Co -3.23 0.38 -0.99", "Co -3.07 1.77 0.98", "Co 3.07 -1.77 -0.98", "Co 0.59 -1.88 3.16", "Co 1.92 0.43 3.16", "Co -0.59 1.88 -3.17", "Co -1.92 -0.43 -3.17", "Co 0.63 2.50 3.03", "Co -1.85 -1.80 3.03", "Co -0.63 -2.50 -3.03", "Co 1.85 1.80 -3.03", "Co -3.04 -2.50 0.98", "Co -0.65 -3.89 -0.98", "Co 0.65 3.89 0.98", "Co 3.04 2.50 -0.98", "Co -1.83 2.49 3.01", "Co -3.07 0.34 3.01", "Co 1.83 -2.49 -3.01", "Co 3.07 -0.34 -3.01", "Co -1.80 3.88 0.99", "Co -4.26 -0.38 0.99", "Co 4.26 0.38 -0.99", "Co 1.80 -3.88 -0.99"]}, "warnings_in_any_run_including_those_set_aside": {"cutoff_below_recommended": "The cutoff of 420 eV is below the recommended 500 eV."}, "run_times": ["a stretch of the search, which is many r²SCAN relaxations and elastic bands, in our DFT code, 2 runs (97 atoms): 3,851 to 6,250 s each on 32 vCPUs (AMD EPYC).", "r²SCAN single point, at the higher cutoff and on the finer mesh, in our DFT code, 2 runs (97 atoms): 530 to 632 s each on 16 vCPUs (AMD EPYC).", "r²SCAN single point, at the higher cutoff and on the finer mesh, in our DFT code, 2 runs (97 atoms): 487 to 533 s each on 32 vCPUs (AMD EPYC)."]}